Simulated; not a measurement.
{"formula": "Sc2CrZrS6", "space_group": "R3", "property": "magnetic moments under pressure", "method": {"name": "r²SCAN, from cells of slightly less and more volume with the shape and atoms relaxed, at 0 K", "program": "dft", "known_error": "In our tests of r²SCAN on three strongly magnetic metals, the net moment's fall with pressure was within 12% of the measured one in two of them, but three times too small in YFe₂, and in 29 crystals whose d ln m/d ln V was 1 or more, another meta-GGA found no magnetic order in half, and typically differed by a factor of two in the rest."}, "notes": ["The remaining notes are on the crystal's structure and ground state.", "Without a U, r²SCAN can turn an insulating sulfide or selenide with moments into a metal, as r²SCAN did GaV₄S₈ in our tests, though most such metals had no gap in HSE06 either.", "r²SCAN can give a metal moments that are too large, or that the real one lacks, and can choose the wrong order."], "caution": "The crystal's structure or ground state is in some doubt; see the notes after the results.", "structure": {"cell": {"a": 6.364, "c": 17.548}, "sites": [["Sc", "3a", 0, 0, 0], ["Sc", "3a", 0, 0, 0.5002], ["Cr", "3a", 0, 0, 0.1893], ["Zr", "3a", 0, 0, 0.6899], ["S", "9b", 0.0232, 0.3466, 0.262], ["S", "9b", 0.0304, 0.6748, 0.7651]], "relaxed_in": "r²SCAN", "starting_structure": "a calculated one from the Alexandria database"}, "values": {"log_moment_slope_with_log_volume": 0.15, "hydrostatic_bulk_modulus_GPa": 85.6}, "ground_state": {"method": "r²SCAN", "program": "dft", "energy_above_hull_meV_per_atom": 67, "magnetic_order": "ferromagnetic"}, "notes_on_the_results": {"notes": ["With 2% less and more volume (steps of 0.02 in ln V), and the shape and atoms relaxed, in the same magnetic order, the pressure changes by +1.79 and −1.64 GPa, which is a bulk modulus of 85.6 GPa. Each 1% of volume changes a by 0.35% and c by 0.30%.", "The integral of the spin density's size, which is 0.45 μB per atom, changes by −0.29% when squeezed and by +0.29% when stretched, so d ln m/d ln V is 0.15. The net moment doesn't change.", "The remaining notes are on the crystal's structure and ground state.", "The Cr ions lie on a symmetry axis and, by a rough count from the net moment, may have their d level partly filled. Uniform strains that split it led to no clearly lower state, but no run started from a Jahn–Teller distortion that alternates from ion to ion. So r²SCAN could have missed a gap that needs such a distortion, or an order of the orbitals or charges."]}, "run_times": {"this_property": ["r²SCAN relaxation in a fixed cell, 5 runs (10 atoms, 448 k-points, spin-polarised): from 29 s (2 steps) to 51 s (3 steps) on 16 vCPUs, summing to 3.1 min."]}}